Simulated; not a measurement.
{"formula": "ZnCoTeO6", "space_group": "P-31c", "property": "magnetic ground state among collinear orders", "method": {"name": "r²SCAN+U (U = 2.3 eV on Co)", "program": "dft", "known_error": "On oxides and halides with a U in our tests, it told rightly whether a magnet has a net moment or is an antiferromagnet in 158 of 184, missed measured ordered moments by 0.3 μB on average, and gave an order to 10 of 11 that really have none. Its competing phases and elements may have used one too. Put on one zero, their energies agreed within 0.13 meV per atom in nine of ten, but about one magnetic run in fifty ended in another state."}, "notes": ["The moments are spins alone, and a site's is that within a sphere whose radius is about 0.4 of its atom's shortest bond.", "The values with spin–orbit coupling rest on a further run, with no atom moved and the spins started along c. All the others leave it out.", "In our tests on oxides, the gap in r²SCAN with a U missed measured ones by 0.5 eV on average, and was about as often too wide as too narrow."], "caution": "Some of these results are doubtful; see the notes after them.", "structure": {"cell": {"a": 4.941, "c": 8.939}, "sites": [["Zn", "2b", 0, 0, 0], ["Co", "2c", "1/3", "2/3", 0.25], ["Te", "2d", "2/3", "1/3", 0.25], ["O", "12i", 0.0088, 0.3588, 0.135]], "relaxed_in": "r²SCAN+U (U = 2.3 eV on Co)", "starting_structure": "a calculated one from the Alexandria database"}, "values": {"magnetic_order": "antiferromagnetic", "kind_of_order_is_decided_in_this_method": true, "net_moment_μB_per_formula_unit": 0.0, "site_moments_μB": {"Co": [0.96, -0.96]}, "with_spin_orbit": {"sizes_of_spin_moments_μB": {"Co": 0.96}}, "without_it_on_the_same_k_points": {"sizes_of_spin_moments_μB": {"Co": 0.96}}, "list_of_orders": [{"order": "the ground state's order (spins opposed in 2/3 of the Co–Co pairs at 4.94 Å and 1/3 at 5.30 Å)", "energy_meV_per_magnetic_atom": -4.3}, {"order": "spins opposed in 2/3 of the Co–Co pairs at 4.94 Å and half at 5.30 Å", "energy_meV_per_magnetic_atom": -4.2}, {"order": "spins opposed in 2/3 of the Co–Co pairs at 4.94 Å and 2/3 at 5.30 Å", "energy_meV_per_magnetic_atom": -4.0}, {"order": "spins opposed in none of the Co–Co pairs at 4.94 Å and all at 5.30 Å", "energy_meV_per_magnetic_atom": -0.4}, {"order": "parallel spins", "energy_meV_per_magnetic_atom": 0}]}, "ground_state": {"method": "r²SCAN+U", "program": "dft", "energy_above_hull_meV_per_atom": 60}, "notes_on_the_results": {"notes": ["By their coarse meshes of k-points, the list's energies can be several meV off.", "Spins are opposed in 2/3 of the Co–Co pairs at 4.94 Å and in 1/3 at 5.30 Å. The spins form (100) layers 1.4 to 2.9 Å apart, two up and two down.", "This is the lowest state found from 12 collinear starts. The list's distances and energies, per Co, are from rougher runs with fewer k-points, on the structure relaxed from parallel spins. With the full k-points, and relaxed only where that promised a gain, this state lies 4.3 meV per Co below parallel spins. Relaxing this order promised next to no gain, so its structure is the one to which the parallel start relaxed. The list leaves out further states, from −0.2 up.", "The electrons with a U may settle in several states, and this is the lowest that a search found in this cell. A run that starts from free atoms' orbitals, with high parallel spins, ends instead in a metal with moments of 3.2 μB. That lies 172 meV per atom above the lowest state that a search of the orbitals finds, with both on a starting guess that a learned potential had relaxed and DFT hadn't."]}}